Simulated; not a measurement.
{"formula": "MgCdTe2", "space_group": "Pmn2_1", "property": "point defect", "of": {"defect": "Te vacancy", "site": ["Te", "2a", 0, 0.4134, 0.8768]}, "method": {"name": "HSE06 supercell at one k-point, with the atoms held where r²SCAN+rVV10 left them after a search in PBEsol, and corrected for its size", "program": "VASP 6.6.1, with our DFT code for the band gap and the permittivities, and pydefect 0.10.1 for the correction", "known_error": "Seven anion vacancies' levels were 0.5 eV from measured ones on average."}, "notes": ["Charges from +2 to −4 were calculated, in a supercell of 48 atoms whose images lie 10.9 Å apart. There, at one mean-value k-point, away from Γ, VASP relaxed 20 defect structures with PBEsol, and then, with r²SCAN+rVV10, the best at each charge that the defect held. A relaxation stops, often at its first step in the second functional, once it is predicted to gain under 4 meV more in the first or 8 meV in the second, and that gain is counted. One that runs out of steps may have up to 50 meV left. The size correction (after Kumagai and Oba) uses a static permittivity of 8.4 to 8.8 by axis. Of two sites it is on the one that is lowest at a charge of +2, by 0.25 eV in PBEsol. Its other charges were started only there, and on another site its levels may differ.", "Only the nearest neighbours are listed, so longer bonds may be left out.", "The remaining notes are on the crystal's structure and ground state.", "The gap in r²SCAN+rVV10 is typically 20 to 30% too narrow, by our tests.", "With spin–orbit coupling a gap in r²SCAN+rVV10 is usually too narrow, so it needn't be nearer the real one than the gap without."], "caution": "Some of these results are doubtful; see the notes after them.", "structure": {"cell": {"a": 4.587, "b": 7.908, "c": 7.498}, "sites": [["Mg", "2a", 0, 0.0815, 0], ["Cd", "2a", 0, 0.4142, 0.4996], ["Te", "2a", 0, 0.0777, 0.372], ["Te", "2a", 0, 0.4134, 0.8768]], "relaxed_in": "r²SCAN+rVV10", "starting_structure": "a calculated one from the Alexandria database"}, "values": {"host_band_gap_eV": 2.35, "stable_charges": [2, 0, -2], "further_charges_may_be_stable": true, "transition_levels": [{"charges": "+2/0", "above_valence_band_eV": 1.16, "below_conduction_band_eV": 1.19}, {"charges": "0/-2", "above_valence_band_eV": 2.1, "below_conduction_band_eV": 0.25}]}, "ground_state": {"method": "r²SCAN+rVV10", "program": "our DFT code", "energy_above_hull_meV_per_atom": 3, "magnetic_order": "none"}, "notes_on_the_results": {"notes": ["VASP then ran HSE06 on five of the defect's structures and on the perfect cell, with the atoms held. Those are the states that were stable in r²SCAN or might become so, and the hybrid hasn't tested any other charge. The valence-band top is the perfect cell's highest level, moved by r²SCAN's step from its k-point to the true top, and the gap of 2.4 eV is HSE06's by our DFT code. These values leave out spin–orbit coupling, which narrows the ground state's gap by 0.22 eV.", "As the Fermi level rises through the gap, the defect's charge goes from +2 to 0, then −2. (+2/0) lies 1.16 eV above the valence-band top and 1.19 eV below the conduction-band bottom. It takes more than one electron at once (negative U), and there the charge +1 lies 0.47 eV higher. (0/−2) lies 2.10 eV above the valence-band top and 0.25 eV below the conduction-band bottom. It takes more than one electron at once, but there the charge −1 lies 0.08 eV higher, so near that a negative U isn't shown.", "Counting from the valence-band top, the study from r²SCAN+rVV10's energies, in the same gap, has (+2/0) at 0.96 eV; (0/−2) at 1.97 eV.", "At a charge of +2, its nearest Mg (at first 2.78 Å away) moves about 0.65 Å outwards, and its 3 nearest Cd (at first 2.82 Å away) move about 0.7 Å outwards. At a charge of 0, its nearest Mg (at first 2.78 Å away) moves about 0.05 Å inwards, and its 3 nearest Cd (at first 2.82 Å away) move by up to 0.8 Å outwards and 0.8 Å inwards. At a charge of −2, one Cd atom nearby moves 1.3 Å towards the site, and then has 1 Cd at 2.78 Å and 2 Te at 3.01 Å, while one other Cd atom moves 1.2 Å towards the site.", "That near the conduction-band bottom, and at so high a charge, (0/−2) may not lie in the gap at all, given the error of the correction for the cell's size.", "Another form of this crystal is 1 meV per atom lower, so this one may be unstable to a distortion that this supercell can't hold."]}, "run_times": {"this_property": ["Our DFT code, r²SCAN single point, 2 runs (8 atoms): 7 s (45 k-points) and 14 s (144 k-points) on 4 vCPUs (AMD EPYC).", "Our DFT code, r²SCAN single point with band energies, 2 runs (8 atoms, 45 k-points): 6 s (bands at 4 k-points) and 11 s (bands at 48 k-points) on 4 vCPUs (AMD EPYC).", "Our DFT code, HSE06 single point with band energies (8 atoms, 45 k-points, bands at 2 k-points): 65 s on 16 vCPUs (AMD EPYC).", "Our DFT code, r²SCAN single point with band energies (8 atoms, 72 k-points, bands at 4 k-points): 13 s on 4 vCPUs (AMD EPYC).", "Our DFT code, r²SCAN DFPT Γ-point phonons, permittivity and Born charges with their ground state (8 atoms, 54 k-points, further k-points of its own for the field's response): 58 s on 16 vCPUs (AMD EPYC).", "pydefect, finite-size charge corrections, 27 runs: 2 to 3 s each on 4 vCPUs, summing to 63 s.", "Its runs, timed or not, include those on the perfect crystal, and the semilocal search for the defect's structures."]}}